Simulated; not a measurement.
{"material": "amorphous Fe₇₂B₁₄Co₁₄", "nominal_atomic_percent": {"B": 14.0, "Co": 14.0, "Fe": 72.0}, "how_its_cells_were_made": "The learned potential PET-OMat-S 1.0 cooled 4 melts of about 100 atoms (starting temperature 2600 to 2900 K) at 71 to 80 K/ps, with its pressure corrected to DFT's, to 45% of their starting temperature, and then to 300 K in a few ps. VASP, in r²SCAN at one k-point, with collinear spin from a ferromagnetic start, then relaxed each glass's atoms and volume at 0 K. So fast a quench leaves more disorder than a real glass has, and the composition may really crystallise or unmix.", "cell": "Number 1 of 4. One cell's values scatter about the glass's.", "atoms_in_the_cell": {"B": 14, "Co": 14, "Fe": 72}, "structure": {"method": "A learned potential's quench, relaxed in r²SCAN by VASP.", "cubic_cell_side_angstrom": 10.3, "positions_angstrom": {"B": [[5.57, 5.29, 5.29], [2.42, 7.64, 10.03], [3.06, 2.63, 0.89], [0.21, 3.5, 5.65], [6.54, 2.69, 7.3], [8.32, 0.5, 9.52], [6.8, 7.49, 7.58], [6.39, 0.61, 2.3], [5.11, 8.1, 8.39], [1.36, 6.88, 4.75], [1.83, 5.2, 7.73], [7.01, 8.3, 0.77], [7.13, 5.29, 0.04], [4.67, 4.65, 8.81]], "Co": [[1.81, 10.16, 3.08], [5.3, 4.31, 3.26], [6.99, 8.84, 9.23], [1.68, 4.95, 5.54], [8.8, 7.51, 7.8], [0.15, 0.74, 8.74], [6.33, 8.72, 2.54], [9.92, 7.57, 5.74], [6.0, 6.39, 9.12], [4.62, 2.31, 9.93], [3.16, 4.19, 2.13], [1.56, 9.09, 5.36], [8.26, 5.18, 8.36], [7.3, 2.27, 3.16]], "Fe": [[7.67, 6.09, 5.98], [2.42, 0.79, 7.1], [0.63, 9.91, 1.04], [10.14, 5.41, 6.98], [7.7, 10.15, 3.78], [0.96, 4.23, 0.87], [2.23, 7.01, 6.58], [6.08, 4.83, 7.28], [9.67, 10.0, 5.12], [5.45, 9.3, 4.89], [4.28, 2.76, 7.76], [9.35, 5.78, 2.14], [5.99, 3.29, 5.42], [5.12, 2.25, 1.81], [8.51, 10.05, 7.57], [9.35, 3.34, 2.32], [8.37, 7.32, 3.88], [3.19, 1.93, 3.08], [3.51, 2.85, 5.28], [5.38, 1.4, 4.08], [1.67, 6.07, 2.85], [0.57, 7.24, 0.82], [7.39, 1.13, 5.94], [4.61, 8.07, 0.26], [9.73, 0.76, 2.79], [9.87, 5.32, 4.48], [7.58, 8.55, 5.73], [1.79, 3.13, 7.07], [9.75, 1.87, 0.29], [0.59, 9.04, 7.41], [4.32, 6.69, 2.35], [4.95, 1.03, 6.45], [10.01, 1.65, 6.71], [4.37, 9.9, 2.66], [3.54, 6.6, 8.61], [8.06, 10.22, 1.18], [5.96, 6.9, 4.11], [4.25, 0.07, 8.81], [9.58, 8.94, 9.61], [1.26, 1.51, 4.78], [8.9, 4.18, 0.08], [3.17, 0.48, 0.84], [0.21, 3.68, 8.71], [6.04, 9.45, 7.18], [8.88, 8.24, 1.8], [1.27, 1.99, 1.76], [6.41, 1.09, 8.61], [2.75, 4.22, 9.36], [5.65, 10.29, 0.49], [6.82, 6.46, 1.83], [2.07, 1.83, 9.45], [9.18, 2.39, 4.52], [2.02, 9.42, 9.33], [5.09, 7.09, 6.4], [7.26, 1.97, 0.56], [3.24, 8.0, 4.17], [8.41, 6.86, 10.11], [0.43, 8.16, 3.3], [7.57, 4.79, 3.89], [8.41, 2.36, 8.45], [4.97, 5.0, 0.62], [2.75, 6.0, 0.68], [3.61, 5.6, 4.45], [2.54, 8.36, 1.71], [8.4, 3.7, 6.38], [6.48, 3.64, 9.3], [7.06, 4.07, 1.63], [3.61, 8.95, 6.86], [1.27, 3.64, 3.61], [0.92, 6.86, 8.74], [3.34, 0.22, 4.87], [3.75, 4.89, 6.84]]}}, "density": {"method": "The volume that VASP's r²SCAN gave after the learned potential's quench.", "known_error": "Against 31 measured amorphous metals it was 3% high on average, and its root-mean-square error in a change was 9%.", "g_per_cm3": 7.59}}